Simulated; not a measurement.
{"formula": "LaAl4", "space_group": "I4/mmm", "property": "surface energy and work function", "of": {"face": "(1 0 1)", "terminations": ["La, with Al at 1.02 Å beneath it as cut", "Al, with Al at 0.55 Å and Al at 1.48 Å beneath it as cut"]}, "method": {"name": "r²SCAN on a slab", "program": "dft", "known_error": "In our r²SCAN tests, work functions were 0.2 eV too low on average and up to 0.7 (37 faces of 16 crystals), and five elements' mean surface energies within 21% of measurement; compounds' are untested."}, "notes": ["The surface stress is rough: in our test on one face of a metal, it went from 0.8 to 1.9 N/m with the mesh and the thickness.", "The cut breaks 30.6 La–Al (3.34 to 3.54 Å) and 15.3 Al–Al (2.65 to 3.09 Å) bonds per nm², for the two new faces together.", "The slab's two sides differ, so its energy and stress are their means, and any pair of numbers is in the order of the terminations.", "The slab is bare and stoichiometric. A learned potential (PET-OMat) chose its cut and starting positions, from which r²SCAN relaxed it, with its middle held. A reconstruction may have been missed, and no other thickness was tried."], "values": {"mean_surface_energy_J_per_m2": 1.06, "work_function_eV": [2.41, 4.43], "mean_tensile_surface_stress_averaged_over_directions_N_per_m": 0.8, "outer_atoms_move_out_from_slab_middle_A": [{"La": -0.31}, {"Al": -0.2}]}, "structure": {"cell": {"a": 4.366, "c": 11.133}, "sites": [["La", "2a", 0, 0, 0], ["Al", "4d", 0, 0.5, 0.25], ["Al", "4e", 0, 0, 0.3846]], "relaxed_in": "r²SCAN", "starting_structure": "a calculated one from the Materials Project", "slab": {"atoms": 20, "thickness_A": 16.3, "surface_cell": {"a": 4.37, "b": 6.37, "gamma": 110.1}}}, "ground_state": {"method": "r²SCAN", "program": "dft", "energy_above_hull_meV_per_atom": 5, "magnetic_order": "none"}, "notes_on_the_results": {"notes": ["Another cut of this face gives 0.99 J/m².", "The remaining notes are on the crystal's structure and ground state.", "The crystal's relaxation began in space group Imm2 with 15 atoms in the primitive cell, and ended within 0.03 Å of the higher symmetry of space group I4/mmm."]}, "run_times": {"this_property": ["The learned potential PET-OMat, first guess at the structure, which DFT may not use (5 atoms): 8 s on 4 vCPUs (AMD EPYC).", "The learned potential PET-OMat, screening and relaxations of candidate slabs, 3 runs (at most 112 atoms): from 33 s (1 face) to 2.7 min (12 faces) on 16 vCPUs (AMD EPYC), summing to 4.3 min.", "r²SCAN relaxation in a fixed cell, 4 runs (cell with vacuum): from 29 s (30 atoms, 45 k-points, 4 steps) to 47 s (40 atoms, 36 k-points, 5 steps) on 16 vCPUs (AMD EPYC), summing to 2.3 min.", "r²SCAN single point, 6 runs: from 15 s (10 atoms, 1,040 k-points) to 41 s (40 atoms, 65 k-points, cell with vacuum) on 16 vCPUs (AMD EPYC), summing to 2.5 min.", "r²SCAN single point, 2 runs (5 atoms): 31 s (2,704 k-points) and 43 s (2,025 k-points) on 4 vCPUs (AMD EPYC).", "Together these used 2.5 vCPU-hours.", "These runs were for 4 cuts of its faces together."]}}